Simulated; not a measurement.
{"material": "amorphous SiO₂/largely crystalline HfO₂ with an oxide layer of 50% Lu and 50% V", "family": "dipole layers between amorphous silica and largely crystalline hafnia", "design": {"dopant": "V", "codopant": "Lu", "share": 50}, "added_cations_1e14_per_cm2": {"Lu": 3.63, "V": 3.63}, "method": "Learned potentials made this structure. NEP89 quenched the two films, and PET-MAD relaxed them, and then, with every mass set to 25 u, melted the middle of the stack at 5000 K, held it at 3200 K for 4.5 ps, cooled it to 1400 K in 9 ps and then to 100 K, and relaxed it. r²SCAN at 500 eV (PAW, Γ point, dipole correction) then relaxed it for up to 12 steps, towards 0.12 eV/Å. Atoms tagged 0 stayed where the potentials put them, and those tagged 2 moved as one body. The undoped stacks' and crystalline oxides' values were calculated beforehand in the DFT code, with the same PAW files. A threshold shift is the vacuum step of a blank, which is the same stack with a layer of HfO₂, less this stack's.", "check_against_measurements": "This method missed its check: for six elements, differences between mean shifts were 0.32 V off, where 0.25 was allowed and predicting no change gives 0.44. That supports a large change's direction, and not its size. The other quantities are unchecked. No measured shift was compared for Lu. No measured shift was compared for V.", "limits": "There is no silicon channel, gate metal or fixed charge, and the layer was put at the interface by hand. The potentials have no explicit long-range electrostatics. PET-MAD's energies favour large dipoles more than r²SCAN's do, so it probably exaggerates differences between layers. The slab's free faces can set its gap. The melt's height is fixed by an assumed volume for each oxide, which the added thickness mostly repeats.", "note": "This is one small glass. Its step scatters from glass to glass by 0.6 to 1.2 V, depending on the layer, so only the mean of many is a prediction. A state's shares are as the DFT code divides it among the atoms, and another division would give other shares.", "zero_of_the_shifts": "The blank only adds HfO₂ to HfO₂, which should shift nothing, yet its vacuum step lies 0.26 ± 0.05 V from that of the stack with no layer, for an unknown cause. So the zero of these shifts is unsure by about that much, and those from the blank were mostly more negative than the measured ones. This layer's mean shift is negative from the blank and positive from the stack with no layer, so the calculation doesn't show which way it moves a threshold.", "threshold_shift_of_all_cells_V": {"mean": -0.132, "standard_error": 0.076, "cells": 128, "mean_from_the_stack_with_no_layer": 0.132}, "r2SCAN": {"vacuum_step_hafnia_less_silica_eV": -0.959, "slab_gap_eV": 1.709, "highest_filled_state_shares": {"Si": 0.0, "O": 0.95, "Hf": 0.05, "Lu": 0.0, "V": 0.0}, "lowest_empty_state_shares": {"Si": 0.01, "O": 0.25, "Hf": 0.02, "Lu": 0.01, "V": 0.71}, "threshold_shift_V": -0.819, "largest_force_left_eV_per_angstrom": 0.119, "dopants": {"Lu": {"effective_coordination_number": 5.09, "oxygen_bond_angstrom": 2.201, "share_of_its_oxygens_on_Si": 0.5, "share_of_its_oxygens_on_Hf": 0.45}, "V": {"effective_coordination_number": 3.77, "oxygen_bond_angstrom": 1.733, "share_of_its_oxygens_on_Si": 0.19, "share_of_its_oxygens_on_Hf": 0.62}}, "Si_O_Si_bridges": 41, "oxygens_on_one_Si": 14, "O_O_bonds": 0}, "structure_from_the_learned_potentials": {"cell_angstrom": [10.5, 10.5, 30.0], "elements": "Si O O Si O O O O O O O O O O Si O O O O Si O Si O Si O O O Si O O Si O Si Si O O O O O Si O O Si Si Si Si Si O O O O O O Si Si O O O Si Si Si Si O O O O O O Si Si O O O O O Hf O O Hf Hf O O O Hf Hf O Hf O Hf O O Hf O O O O O O O O O O Hf Hf O Hf O Hf Hf Hf O O Hf O O O O O O O O Hf O O O O O O Hf O O Hf O Hf Hf O Hf O Hf Hf Hf O O O O O Lu O Lu O O O V O V O O O O O Lu O Lu V O O V O", "tags": "011000001100101101111111010100100110011011101011111001101100001100000110122221121212221222111222221221211121111121112211121121211222111122212122111111111111111111111111", "positions_angstrom": [[5.218, 5.362, 8.219], [1.442, 5.984, 11.727], [8.211, 3.743, 9.451], [4.324, 3.213, 6.33], [1.137, 1.319, 6.146], [6.629, 0.207, 6.348], [0.399, 10.289, 8.3], [4.559, 6.758, 7.66], [2.786, 4.652, 9.952], [2.275, 0.639, 12.888], [2.836, 3.386, 5.688], [2.194, 7.564, 6.876], [0.664, 7.999, 10.231], [7.838, 1.337, 8.465], [1.827, 3.368, 9.568], [9.569, 5.94, 10.218], [4.456, 1.588, 6.459], [9.188, 9.558, 10.076], [6.561, 6.778, 12.008], [6.473, 3.04, 15.413], [5.601, 5.743, 9.758], [4.505, 9.689, 9.648], [3.666, 0.002, 10.768], [3.6, 2.356, 16.216], [0.028, 6.51, 5.727], [0.867, 0.129, 10.84], [10.154, 7.907, 7.881], [0.121, 6.76, 11.148], [5.563, 3.87, 5.454], [4.366, 4.037, 7.752], [2.293, 0.739, 11.264], [4.326, 9.26, 6.507], [7.028, 4.199, 6.156], [9.522, 4.648, 9.276], [9.594, 7.017, 12.404], [3.38, 8.829, 8.872], [7.637, 2.713, 6.364], [5.53, 8.554, 10.271], [4.649, 1.408, 13.404], [1.472, 2.885, 6.424], [3.898, 6.798, 11.328], [9.146, 1.668, 10.724], [3.69, 8.22, 15.393], [0.607, 7.782, 6.557], [2.949, 5.462, 11.367], [0.201, 0.11, 6.678], [9.752, 0.176, 11.148], [7.536, 3.146, 16.695], [0.239, 3.518, 13.48], [5.753, 4.302, 14.634], [3.789, 9.444, 14.362], [1.792, 2.91, 8.016], [9.182, 0.542, 6.367], [5.447, 7.003, 10.827], [7.852, 2.208, 9.849], [9.522, 5.233, 7.777], [6.593, 2.225, 10.848], [2.34, 2.227, 10.601], [10.381, 8.952, 9.113], [7.81, 1.194, 6.864], [5.103, 0.162, 6.9], [3.623, 8.076, 7.446], [0.289, 3.781, 9.79], [5.204, 2.279, 16.09], [5.194, 0.178, 8.508], [0.514, 9.245, 5.843], [6.644, 5.122, 7.451], [0.252, 3.848, 5.951], [9.777, 5.136, 6.19], [3.463, 0.525, 13.994], [3.725, 4.537, 12.493], [8.309, 4.967, 5.468], [8.934, 5.28, 18.683], [5.425, 8.582, 22.722], [5.426, 5.862, 22.537], [1.928, 7.117, 24.119], [1.927, 5.863, 22.537], [5.056, 10.354, 18.831], [0.156, 3.689, 19.119], [5.423, 1.862, 24.11], [9.919, 10.236, 17.63], [3.673, 0.568, 24.475], [3.948, 5.6, 16.887], [7.174, 9.699, 23.007], [0.175, 4.454, 23.025], [1.922, 3.337, 22.728], [1.777, 6.533, 17.019], [7.171, 3.009, 24.545], [8.922, 1.862, 24.113], [8.924, 3.34, 22.732], [3.516, 4.686, 20.837], [0.744, 3.397, 15.3], [6.814, 10.293, 20.748], [7.174, 8.263, 24.541], [1.918, 0.613, 22.524], [8.929, 5.868, 22.543], [8.921, 0.615, 22.524], [1.927, 8.584, 22.721], [8.126, 6.189, 14.459], [0.172, 3.008, 24.546], [5.423, 0.611, 22.523], [5.382, 4.767, 19.0], [3.674, 4.452, 23.017], [3.722, 8.796, 19.073], [0.165, 4.785, 20.868], [5.469, 6.201, 20.486], [3.676, 8.265, 24.54], [1.911, 6.119, 20.437], [3.999, 3.256, 19.451], [9.088, 1.648, 17.093], [7.328, 4.688, 20.754], [3.276, 8.446, 16.933], [5.425, 7.115, 24.12], [5.956, 2.313, 19.54], [1.471, 2.485, 19.88], [3.752, 9.86, 20.87], [7.171, 0.567, 24.48], [3.678, 5.82, 24.492], [2.627, 7.012, 15.003], [0.288, 2.803, 17.286], [0.395, 9.978, 20.783], [3.676, 9.7, 23.003], [8.867, 2.587, 18.983], [2.079, 10.057, 18.822], [7.176, 5.82, 24.497], [8.025, 8.281, 16.484], [8.926, 8.586, 22.729], [2.039, 7.532, 18.881], [7.266, 3.852, 18.878], [5.425, 3.336, 22.726], [0.183, 5.821, 24.5], [1.921, 1.862, 24.112], [7.483, 0.297, 17.494], [2.039, 0.711, 20.483], [8.83, 6.383, 20.489], [3.856, 1.771, 20.705], [0.176, 9.702, 23.005], [0.17, 0.567, 24.481], [8.928, 7.118, 24.126], [0.382, 8.838, 19.096], [7.174, 4.454, 23.022], [8.76, 8.435, 19.129], [3.672, 3.009, 24.541], [0.18, 8.264, 24.539], [9.435, 0.19, 12.696], [7.08, 7.261, 20.677], [5.66, 2.977, 12.56], [7.156, 2.335, 14.122], [9.098, 2.239, 13.161], [3.761, 7.249, 20.539], [0.166, 7.296, 20.489], [3.273, 2.537, 17.76], [8.356, 9.361, 17.702], [0.117, 7.552, 17.26], [5.459, 0.618, 20.306], [5.149, 7.374, 15.45], [2.845, 3.605, 15.377], [5.342, 7.47, 18.487], [6.833, 5.683, 17.041], [2.903, 1.1, 15.444], [8.966, 6.313, 16.5], [9.707, 1.92, 15.236], [3.906, 5.272, 14.51], [8.09, 6.095, 12.798], [0.428, 5.27, 15.998], [1.631, 5.096, 18.608], [5.381, 6.521, 17.047], [8.052, 4.471, 12.448]]}, "structure_after_r2SCAN": {"cell_angstrom": [10.5, 10.5, 30.0], "elements": "Si O O Si O O O O O O O O O O Si O O O O Si O Si O Si O O O Si O O Si O Si Si O O O O O Si O O Si Si Si Si Si O O O O O O Si Si O O O Si Si Si Si O O O O O O Si Si O O O O O Hf O O Hf Hf O O O Hf Hf O Hf O Hf O O Hf O O O O O O O O O O Hf Hf O Hf O Hf Hf Hf O O Hf O O O O O O O O Hf O O O O O O Hf O O Hf O Hf Hf O Hf O Hf Hf Hf O O O O O Lu O Lu O O O V O V O O O O O Lu O Lu V O O V O", "tags": "011000001100101101111111010100100110011011101011111001101100001100000110122221121212221222111222221221211121111121112211121121211222111122212122111111111111111111111111", "positions_angstrom": [[5.218, 5.362, 8.219], [1.394, 6.038, 11.714], [8.179, 3.78, 9.426], [4.324, 3.213, 6.33], [1.137, 1.319, 6.146], [6.629, 0.207, 6.348], [0.399, 10.289, 8.3], [4.559, 6.758, 7.66], [2.708, 4.773, 9.838], [2.195, 0.812, 12.819], [2.836, 3.386, 5.688], [2.194, 7.564, 6.876], [0.666, 8.025, 10.233], [7.838, 1.337, 8.465], [1.797, 3.435, 9.535], [9.533, 5.983, 10.201], [4.456, 1.588, 6.459], [9.188, 9.572, 10.071], [6.463, 6.864, 11.976], [6.328, 3.362, 15.218], [5.572, 5.756, 9.766], [4.477, 9.726, 9.64], [3.618, 0.048, 10.733], [3.443, 2.642, 16.01], [0.028, 6.51, 5.727], [0.839, 0.21, 10.787], [10.154, 7.907, 7.881], [0.075, 6.804, 11.138], [5.563, 3.87, 5.454], [4.366, 4.037, 7.752], [2.261, 0.83, 11.204], [4.326, 9.26, 6.507], [7.028, 4.199, 6.156], [9.495, 4.676, 9.277], [9.529, 7.095, 12.364], [3.38, 8.829, 8.872], [7.637, 2.713, 6.364], [5.532, 8.61, 10.238], [4.553, 1.713, 13.235], [1.472, 2.885, 6.424], [3.816, 6.916, 11.207], [9.119, 1.708, 10.674], [3.626, 8.509, 15.131], [0.607, 7.782, 6.557], [2.881, 5.57, 11.253], [0.201, 0.11, 6.678], [9.731, 0.225, 11.123], [7.388, 3.547, 16.476], [0.061, 3.767, 13.25], [5.642, 4.614, 14.416], [3.873, 9.706, 14.107], [1.792, 2.91, 8.016], [9.182, 0.542, 6.367], [5.385, 7.071, 10.772], [7.827, 2.243, 9.811], [9.522, 5.233, 7.777], [6.557, 2.279, 10.781], [2.358, 2.318, 10.554], [10.381, 8.952, 9.113], [7.81, 1.194, 6.864], [5.103, 0.162, 6.9], [3.623, 8.076, 7.446], [0.256, 3.805, 9.78], [5.052, 2.671, 15.942], [5.194, 0.178, 8.508], [0.514, 9.245, 5.843], [6.644, 5.122, 7.451], [0.252, 3.848, 5.951], [9.777, 5.136, 6.19], [3.441, 0.771, 13.853], [3.681, 4.658, 12.346], [8.309, 4.967, 5.468], [8.812, 5.808, 18.394], [5.216, 9.223, 22.396], [5.217, 6.504, 22.211], [1.719, 7.759, 23.793], [1.718, 6.505, 22.211], [4.864, 10.915, 18.498], [-0.049, 4.258, 18.862], [5.214, 2.503, 23.785], [9.759, 10.707, 17.321], [3.464, 1.21, 24.149], [3.685, 5.902, 16.638], [6.965, 10.341, 22.682], [-0.034, 5.096, 22.699], [1.713, 3.978, 22.403], [1.616, 7.028, 16.723], [6.962, 3.651, 24.219], [8.713, 2.504, 23.787], [8.716, 3.982, 22.406], [3.335, 5.302, 20.528], [0.552, 3.81, 15.076], [6.606, 10.918, 20.434], [6.965, 8.905, 24.215], [1.709, 1.255, 22.198], [8.72, 6.51, 22.218], [8.712, 1.256, 22.198], [1.718, 9.226, 22.395], [8.0, 6.261, 14.347], [-0.036, 3.65, 24.22], [5.214, 1.253, 22.197], [5.142, 5.365, 18.642], [3.466, 5.093, 22.692], [3.535, 9.358, 18.733], [-0.035, 5.388, 20.572], [5.272, 6.794, 20.173], [3.467, 8.907, 24.214], [1.716, 6.717, 20.13], [3.725, 3.839, 19.134], [8.924, 2.113, 16.942], [7.093, 5.303, 20.415], [3.085, 8.836, 16.614], [5.217, 7.757, 23.794], [5.718, 2.915, 19.195], [1.336, 3.104, 19.611], [3.552, 10.47, 20.53], [6.962, 1.209, 24.154], [3.469, 6.462, 24.166], [2.541, 7.347, 14.696], [0.099, 3.307, 17.076], [0.192, 10.591, 20.424], [3.467, 10.342, 22.678], [8.666, 3.143, 18.774], [1.898, 10.605, 18.485], [6.967, 6.462, 24.172], [7.889, 8.729, 16.073], [8.717, 9.228, 22.404], [1.846, 8.088, 18.574], [7.062, 4.401, 18.564], [5.216, 3.978, 22.4], [-0.026, 6.463, 24.175], [1.712, 2.503, 23.786], [7.316, 0.722, 17.184], [1.856, 1.285, 20.147], [8.627, 6.988, 20.163], [3.67, 2.372, 20.398], [-0.032, 10.344, 22.68], [-0.039, 1.209, 24.155], [8.719, 7.76, 23.8], [0.205, 9.394, 18.771], [6.966, 5.096, 22.697], [8.554, 8.871, 18.749], [3.464, 3.651, 24.215], [-0.029, 8.906, 24.214], [9.395, 0.285, 12.665], [6.873, 7.862, 20.37], [5.591, 3.244, 12.374], [7.02, 2.573, 13.988], [8.972, 2.375, 13.034], [3.573, 7.867, 20.229], [-0.033, 7.89, 20.188], [3.048, 2.914, 17.523], [8.201, 9.79, 17.309], [-0.041, 8.054, 16.946], [5.239, 1.213, 19.97], [5.033, 7.61, 15.315], [2.653, 3.814, 15.097], [5.135, 7.948, 18.159], [6.717, 6.037, 16.884], [2.908, 1.276, 15.326], [8.84, 6.763, 16.298], [9.583, 2.273, 15.092], [3.766, 5.525, 14.34], [7.998, 6.19, 12.697], [0.29, 5.723, 15.713], [1.458, 5.635, 18.335], [5.182, 6.755, 16.919], [7.924, 4.577, 12.306]]}, "run_times": ["melt and quench of 2 cells with the learned potential PET-MAD, 64 runs (168 atoms): 2,407 to 5,410 s each on 4 vCPUs (AMD EPYC, Intel Xeon).", "r²SCAN relaxation, 128 runs (168 atoms): 108 to 1,601 s each on 16 vCPUs (AMD EPYC, Intel Xeon).", "HSE06 single point, 4 runs (168 atoms): 664 to 1,218 s each on 16 vCPUs (AMD EPYC, Intel Xeon)."]}